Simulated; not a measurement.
{"series": "H replaced by Cl, on Si(110), with one H on each top Si atom", "what_changes": "the coverage", "about": "These values are gathered from the members' own records, and the series may have further members that aren't given here. A pair of members is compared in the methods that have both. The methods disagree on it if two put it in opposite orders, each by more than any stated margin, and it's otherwise too close to tell if one is within that margin. Signs are counted likewise. A percentage is null where the mean size is within the margin. Agreement between methods doesn't show that they're right.", "quantities": [{"quantity": "the mean energy of H(surface) + HCl(g) → Cl(surface) + H₂(g), in eV", "methods_and_checks": ["r²SCAN+rVV10, on the lowest structures that a search on learned potentials and DFT's relaxations found. A mean or a change counts from the starting surface. RPBE, rev-vdW-DF2 and HSE06 are single points on the r²SCAN+rVV10 structures and lattice, and of those only rev-vdW-DF2 has dispersion. The cell keeps the untreated lattice, so a modified layer can be strained. Energies have no zero-point, thermal or spin–orbit terms, and none is a barrier. Against measurements, r²SCAN+rVV10 overbound atoms on metals by a mean 12% of their bonds (28% for halogens), where RPBE erred by 5%, and its shifts of levels were off by 38%. Both missed our marks. No binding energy was checked on a semiconductor."], "members": [{"member": "0.8 per nm², or 1/6 for each (1×1) cell of the unreconstructed face", "note": "The added atoms lie on the surface, and break none of its back bonds.", "r²SCAN+rVV10": -0.84, "RPBE": -0.56, "rev-vdW-DF2": -0.84, "HSE06": -0.61}, {"member": "2.4 per nm², or 1/2 for each (1×1) cell of the unreconstructed face", "note": "The added atoms lie on the surface, and break none of its back bonds.", "r²SCAN+rVV10": -0.83, "RPBE": -0.55, "rev-vdW-DF2": -0.83, "HSE06": -0.61}, {"member": "4.8 per nm², or 1 for each (1×1) cell of the unreconstructed face", "note": "The added atoms lie on the surface, and break none of its back bonds.", "r²SCAN+rVV10": -0.81, "RPBE": -0.5, "rev-vdW-DF2": -0.8, "HSE06": -0.57}, {"member": "7.2 per nm², or 3/2 for each (1×1) cell of the unreconstructed face", "note": "The added atoms lie on the surface, and break none of its back bonds.", "r²SCAN+rVV10": -0.72, "RPBE": -0.39, "rev-vdW-DF2": -0.71, "HSE06": -0.47}, {"member": "9.6 per nm², or 2 for each (1×1) cell of the unreconstructed face", "note": "The added atoms lie on the surface, and break none of its back bonds.", "r²SCAN+rVV10": -0.62, "RPBE": -0.26, "rev-vdW-DF2": -0.61, "HSE06": -0.37}], "agreement": {"margin": 0.03, "all methods": {"on_each_member's_sign": {"agree": 5, "disagree": 0}, "on_each_pair's_order": {"agree": 7, "disagree": 0, "too_close_to_tell": 3}}, "RPBE against r²SCAN+rVV10": {"on_each_member's_sign": {"agree": 5, "disagree": 0}, "on_each_pair's_order": {"agree": 7, "disagree": 0, "too_close_to_tell": 3}, "mean_difference": 0.312, "mean_absolute_difference_as_percent_of_the_mean_size": 40.8, "mean_absolute_difference_in_changes_between_members_as_percent_of_their_mean_size": 38.2}, "rev-vdW-DF2 against r²SCAN+rVV10": {"on_each_member's_sign": {"agree": 5, "disagree": 0}, "on_each_pair's_order": {"agree": 7, "disagree": 0, "too_close_to_tell": 3}, "mean_difference": 0.006, "mean_absolute_difference_as_percent_of_the_mean_size": 0.8, "mean_absolute_difference_in_changes_between_members_as_percent_of_their_mean_size": 5.5}, "HSE06 against r²SCAN+rVV10": {"on_each_member's_sign": {"agree": 5, "disagree": 0}, "on_each_pair's_order": {"agree": 7, "disagree": 0, "too_close_to_tell": 3}, "mean_difference": 0.238, "mean_absolute_difference_as_percent_of_the_mean_size": 31.2, "mean_absolute_difference_in_changes_between_members_as_percent_of_their_mean_size": 14.5}}}, {"quantity": "the rise of the vacuum level over the slab's inside, in eV", "methods_and_checks": ["r²SCAN+rVV10, on the lowest structures that a search on learned potentials and DFT's relaxations found. A mean or a change counts from the starting surface. RPBE, rev-vdW-DF2 and HSE06 are single points on the r²SCAN+rVV10 structures and lattice, and of those only rev-vdW-DF2 has dispersion. The cell keeps the untreated lattice, so a modified layer can be strained. Energies have no zero-point, thermal or spin–orbit terms, and none is a barrier. Against measurements, r²SCAN+rVV10 overbound atoms on metals by a mean 12% of their bonds (28% for halogens), where RPBE erred by 5%, and its shifts of levels were off by 38%. Both missed our marks. No binding energy was checked on a semiconductor."], "members": [{"member": "0.8 per nm², or 1/6 for each (1×1) cell of the unreconstructed face", "r²SCAN+rVV10": 0.17, "RPBE": 0.16, "rev-vdW-DF2": 0.17, "HSE06": 0.18}, {"member": "2.4 per nm², or 1/2 for each (1×1) cell of the unreconstructed face", "r²SCAN+rVV10": 0.47, "RPBE": 0.45, "rev-vdW-DF2": 0.46, "HSE06": 0.5}, {"member": "4.8 per nm², or 1 for each (1×1) cell of the unreconstructed face", "r²SCAN+rVV10": 0.81, "RPBE": 0.77, "rev-vdW-DF2": 0.78, "HSE06": 0.86}, {"member": "7.2 per nm², or 3/2 for each (1×1) cell of the unreconstructed face", "r²SCAN+rVV10": 1.07, "RPBE": 1.0, "rev-vdW-DF2": 1.03, "HSE06": 1.15}, {"member": "9.6 per nm², or 2 for each (1×1) cell of the unreconstructed face", "r²SCAN+rVV10": 1.23, "RPBE": 1.13, "rev-vdW-DF2": 1.17, "HSE06": 1.33}], "agreement": {"margin": 0.03, "all methods": {"on_each_member's_sign": {"agree": 5, "disagree": 0}, "on_each_pair's_order": {"agree": 10, "disagree": 0}}, "RPBE against r²SCAN+rVV10": {"on_each_member's_sign": {"agree": 5, "disagree": 0}, "on_each_pair's_order": {"agree": 10, "disagree": 0}, "mean_difference": -0.048, "mean_absolute_difference_as_percent_of_the_mean_size": 6.4, "mean_absolute_difference_in_changes_between_members_as_percent_of_their_mean_size": 8.5}, "rev-vdW-DF2 against r²SCAN+rVV10": {"on_each_member's_sign": {"agree": 5, "disagree": 0}, "on_each_pair's_order": {"agree": 10, "disagree": 0}, "mean_difference": -0.028, "mean_absolute_difference_as_percent_of_the_mean_size": 3.7, "mean_absolute_difference_in_changes_between_members_as_percent_of_their_mean_size": 5.5}, "HSE06 against r²SCAN+rVV10": {"on_each_member's_sign": {"agree": 5, "disagree": 0}, "on_each_pair's_order": {"agree": 10, "disagree": 0}, "mean_difference": 0.054, "mean_absolute_difference_as_percent_of_the_mean_size": 7.2, "mean_absolute_difference_in_changes_between_members_as_percent_of_their_mean_size": 8.5}}}, {"quantity": "the energy to take off SiCl(g), in eV", "methods_and_checks": ["r²SCAN+rVV10. Each value is one local removal from the lowest structure that a search found, with ligands from within 5 Å. What stays behind was only relaxed, so a value is an upper bound, and can jump by several eV between members with the atom that was within reach and how well its hole heals. All the methods share those structures, so their agreement doesn't make such a jump a trend in etching. None has been checked against a measurement. RPBE, rev-vdW-DF2 and HSE06 are single points on the r²SCAN+rVV10 structures and lattice, and of those only rev-vdW-DF2 has dispersion. The cell keeps the untreated lattice, so a modified layer can be strained. Energies have no zero-point, thermal or spin–orbit terms, and none is a barrier."], "members": [{"member": "0.8 per nm², or 1/6 for each (1×1) cell of the unreconstructed face", "note": "Bonds cut: 3 Si–Si. It had 1 of its 1 ligand already. Its own record lists a doubt.", "r²SCAN+rVV10": 5.72, "RPBE": 4.53, "rev-vdW-DF2": 5.22, "HSE06": 5.48}, {"member": "2.4 per nm², or 1/2 for each (1×1) cell of the unreconstructed face", "note": "Bonds cut: 3 Si–Si. It had 1 of its 1 ligand already. Its own record lists a doubt.", "r²SCAN+rVV10": 5.72, "RPBE": 4.49, "rev-vdW-DF2": 5.22, "HSE06": 5.46}, {"member": "4.8 per nm², or 1 for each (1×1) cell of the unreconstructed face", "note": "Bonds cut: 3 Si–Si. It had 1 of its 1 ligand already. Its own record lists a doubt.", "r²SCAN+rVV10": 5.55, "RPBE": 4.2, "rev-vdW-DF2": 5.04, "HSE06": 5.26}, {"member": "7.2 per nm², or 3/2 for each (1×1) cell of the unreconstructed face", "note": "Bonds cut: 3 Si–Si. It had 1 of its 1 ligand already. Its own record lists a doubt.", "r²SCAN+rVV10": 5.23, "RPBE": 3.77, "rev-vdW-DF2": 4.7, "HSE06": 4.91}, {"member": "9.6 per nm², or 2 for each (1×1) cell of the unreconstructed face", "note": "Bonds cut: 3 Si–Si. It had 1 of its 1 ligand already. Its own record lists a doubt.", "r²SCAN+rVV10": 4.86, "RPBE": 3.28, "rev-vdW-DF2": 4.28, "HSE06": 4.54}], "agreement": {"margin": 0.03, "all methods": {"on_each_member's_sign": {"agree": 5, "disagree": 0}, "on_each_pair's_order": {"agree": 9, "disagree": 0, "too_close_to_tell": 1}}, "RPBE against r²SCAN+rVV10": {"on_each_member's_sign": {"agree": 5, "disagree": 0}, "on_each_pair's_order": {"agree": 9, "disagree": 0, "too_close_to_tell": 1}, "mean_difference": -1.36, "mean_absolute_difference_as_percent_of_the_mean_size": 25.1, "mean_absolute_difference_in_changes_between_members_as_percent_of_their_mean_size": 45.7}, "rev-vdW-DF2 against r²SCAN+rVV10": {"on_each_member's_sign": {"agree": 5, "disagree": 0}, "on_each_pair's_order": {"agree": 9, "disagree": 0, "too_close_to_tell": 1}, "mean_difference": -0.524, "mean_absolute_difference_as_percent_of_the_mean_size": 9.7, "mean_absolute_difference_in_changes_between_members_as_percent_of_their_mean_size": 8.6}, "HSE06 against r²SCAN+rVV10": {"on_each_member's_sign": {"agree": 5, "disagree": 0}, "on_each_pair's_order": {"agree": 9, "disagree": 0, "too_close_to_tell": 1}, "mean_difference": -0.286, "mean_absolute_difference_as_percent_of_the_mean_size": 5.3, "mean_absolute_difference_in_changes_between_members_as_percent_of_their_mean_size": 10.0}}}, {"quantity": "the energy to take off SiCl₂(g), in eV", "methods_and_checks": ["r²SCAN+rVV10. Each value is one local removal from the lowest structure that a search found, with ligands from within 5 Å. What stays behind was only relaxed, so a value is an upper bound, and can jump by several eV between members with the atom that was within reach and how well its hole heals. All the methods share those structures, so their agreement doesn't make such a jump a trend in etching. None has been checked against a measurement. RPBE, rev-vdW-DF2 and HSE06 are single points on the r²SCAN+rVV10 structures and lattice, and of those only rev-vdW-DF2 has dispersion. The cell keeps the untreated lattice, so a modified layer can be strained. Energies have no zero-point, thermal or spin–orbit terms, and none is a barrier."], "members": [{"member": "2.4 per nm², or 1/2 for each (1×1) cell of the unreconstructed face", "note": "Bonds cut: 3 Si–Si, 1 Si–H and 2 Si–Cl. It had none of its 2 ligands, and took 2 from other atoms.", "r²SCAN+rVV10": 5.3, "RPBE": 3.96, "rev-vdW-DF2": 4.91, "HSE06": 4.9}, {"member": "4.8 per nm², or 1 for each (1×1) cell of the unreconstructed face", "note": "Bonds cut: 3 Si–Si and 1 Si–Cl. It had 1 of its 2 ligands, and took 1 from other atoms. Its own record lists a doubt.", "r²SCAN+rVV10": 5.21, "RPBE": 3.6, "rev-vdW-DF2": 4.68, "HSE06": 4.84}, {"member": "7.2 per nm², or 3/2 for each (1×1) cell of the unreconstructed face", "note": "Bonds cut: 3 Si–Si and 1 Si–Cl. It had 1 of its 2 ligands, and took 1 from other atoms.", "r²SCAN+rVV10": 4.13, "RPBE": 2.21, "rev-vdW-DF2": 3.47, "HSE06": 3.52}, {"member": "9.6 per nm², or 2 for each (1×1) cell of the unreconstructed face", "note": "Bonds cut: 3 Si–Si and 1 Si–Cl. It had 1 of its 2 ligands, and took 1 from other atoms.", "r²SCAN+rVV10": 3.38, "RPBE": 1.18, "rev-vdW-DF2": 2.68, "HSE06": 2.72}], "agreement": {"margin": 0.03, "all methods": {"on_each_member's_sign": {"agree": 4, "disagree": 0}, "on_each_pair's_order": {"agree": 6, "disagree": 0}}, "RPBE against r²SCAN+rVV10": {"on_each_member's_sign": {"agree": 4, "disagree": 0}, "on_each_pair's_order": {"agree": 6, "disagree": 0}, "mean_difference": -1.77, "mean_absolute_difference_as_percent_of_the_mean_size": 39.2, "mean_absolute_difference_in_changes_between_members_as_percent_of_their_mean_size": 42.3}, "rev-vdW-DF2 against r²SCAN+rVV10": {"on_each_member's_sign": {"agree": 4, "disagree": 0}, "on_each_pair's_order": {"agree": 6, "disagree": 0}, "mean_difference": -0.57, "mean_absolute_difference_as_percent_of_the_mean_size": 12.7, "mean_absolute_difference_in_changes_between_members_as_percent_of_their_mean_size": 15.5}, "HSE06 against r²SCAN+rVV10": {"on_each_member's_sign": {"agree": 4, "disagree": 0}, "on_each_pair's_order": {"agree": 6, "disagree": 0}, "mean_difference": -0.51, "mean_absolute_difference_as_percent_of_the_mean_size": 11.3, "mean_absolute_difference_in_changes_between_members_as_percent_of_their_mean_size": 15.8}}}, {"quantity": "the energy to take off SiCl₄(g), in eV", "methods_and_checks": ["r²SCAN+rVV10. Each value is one local removal from the lowest structure that a search found, with ligands from within 5 Å. What stays behind was only relaxed, so a value is an upper bound, and can jump by several eV between members with the atom that was within reach and how well its hole heals. All the methods share those structures, so their agreement doesn't make such a jump a trend in etching. None has been checked against a measurement. RPBE, rev-vdW-DF2 and HSE06 are single points on the r²SCAN+rVV10 structures and lattice, and of those only rev-vdW-DF2 has dispersion. The cell keeps the untreated lattice, so a modified layer can be strained. Energies have no zero-point, thermal or spin–orbit terms, and none is a barrier."], "members": [{"member": "4.8 per nm², or 1 for each (1×1) cell of the unreconstructed face", "note": "Bonds cut: 3 Si–Si and 3 Si–Cl. It had 1 of its 4 ligands, and took 3 from other atoms.", "r²SCAN+rVV10": 5.63, "RPBE": 3.91, "rev-vdW-DF2": 5.43, "HSE06": 5.1}, {"member": "7.2 per nm², or 3/2 for each (1×1) cell of the unreconstructed face", "note": "Bonds cut: 3 Si–Si and 3 Si–Cl. It had 1 of its 4 ligands, and took 3 from other atoms. Its own record lists a doubt.", "r²SCAN+rVV10": 4.19, "RPBE": 2.01, "rev-vdW-DF2": 3.79, "HSE06": 3.58}, {"member": "9.6 per nm², or 2 for each (1×1) cell of the unreconstructed face", "note": "Bonds cut: 3 Si–Si and 3 Si–Cl. It had 1 of its 4 ligands, and took 3 from other atoms. Its own record lists a doubt.", "r²SCAN+rVV10": 3.16, "RPBE": 0.5, "rev-vdW-DF2": 2.68, "HSE06": 2.42}], "agreement": {"margin": 0.03, "all methods": {"on_each_member's_sign": {"agree": 3, "disagree": 0}, "on_each_pair's_order": {"agree": 3, "disagree": 0}}, "RPBE against r²SCAN+rVV10": {"on_each_member's_sign": {"agree": 3, "disagree": 0}, "on_each_pair's_order": {"agree": 3, "disagree": 0}, "mean_difference": -2.19, "mean_absolute_difference_as_percent_of_the_mean_size": 50.5, "mean_absolute_difference_in_changes_between_members_as_percent_of_their_mean_size": 38.1}, "rev-vdW-DF2 against r²SCAN+rVV10": {"on_each_member's_sign": {"agree": 3, "disagree": 0}, "on_each_pair's_order": {"agree": 3, "disagree": 0}, "mean_difference": -0.36, "mean_absolute_difference_as_percent_of_the_mean_size": 8.3, "mean_absolute_difference_in_changes_between_members_as_percent_of_their_mean_size": 11.3}, "HSE06 against r²SCAN+rVV10": {"on_each_member's_sign": {"agree": 3, "disagree": 0}, "on_each_pair's_order": {"agree": 3, "disagree": 0}, "mean_difference": -0.627, "mean_absolute_difference_as_percent_of_the_mean_size": 14.5, "mean_absolute_difference_in_changes_between_members_as_percent_of_their_mean_size": 8.5}}}]}